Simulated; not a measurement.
{"fragment": "CH3CH2I", "formula": "C2H5I", "covered_by": "C2H5*, 5 in the cell, or 4.9 a nm²", "face": "Ru(0001)", "about": "Part of a network of reactions for the thermal atomic layer deposition of Ru on itself. The slab was cut from the crystal at rev-vdW-DF2's lattice (a = 2.711, c = 4.276 Å), and is 6.4 Å thick, with its lowest 50% of atoms held. In rev-vdW-DF2's tests of this slab with Cl, CO and an adatom, a finer k-mesh than the energies' moved an energy of adsorption by up to 0.01 eV (0.5%), a wider cell (where the site was the same) by 0.01 eV (0.6%), and more held layers by 0.07 eV (3.3%), where the percentages are of those energies' mean size.", "method": "Plane-wave PAW DFT in our DFT code. rev-vdW-DF2 made the structures and vibrations, from starts that learned potentials proposed, and r²SCAN+rVV10, optB88-vdW and RPBE are single points on those structures. optB88-vdW is close kin to rev-vdW-DF2, so their agreement shows little. RPBE has no dispersion, so it binds large fragments too weakly, to the slab and to each other. A star marks what is adsorbed. Energies are electronic, with no zero-point energy unless they say so. PET-MAD ran with D3 dispersion. The slab is Ru64, with its lowest 32 atoms held, in a cell of 1.02 nm² by 25 Å, with a dipole correction. Its k-mesh is 2×2 shifted for structures and 3×3 shifted for energies, which are extrapolated from a Gaussian smearing of 0.2 eV. Each energy had a search for lower electronic states. rev-vdW-DF2's also tested for a magnet, and the other methods have spin only where it found one. In a bond or a structure the slab's atoms are marked (s) and the layer's (l), and z is from the slab's highest atom under the layer alone. Atoms count as bonded within 1.22 times the sum of their covalent radii plus 0.1 Å, and hollows of different stacking aren't told apart. Wavenumbers are with the slab held still, so by the reduced mass the stretch of a bond to one of its atoms is too low, by up to about half where that atom is much the lighter. The layer is held still too, so the stretch of a heavy atom's bond to one of its light atoms can be several times too low. The layer's copies are spectators, and whatever the equation names is added to them. Every structure has that same count, which stay whole on the slab but are arranged anew, and its energy is taken against the layer alone, as its own search arranged it, which needn't be the lowest way. What is added can squeeze the spectators into the rest of a small cell, which can cost more than on a wide face at this coverage. Only a metal atom that is added, bare or in a complex, may bond to spectators, and not if one of its ligands is their like. Any other bond to one counts as another species, and so as another step. Whether such a layer would form, or last at a process's temperature, isn't tested here.", "the_layer_alone_in_rev-vdW-DF2": {"copies_by_their_bonds": {"C to 3 Ru; H to 1 Ru": 2, "C to 2 Ru": 1, "C to 3 Ru; H to 1 Ru (×2)": 1, "C to 1 Ru": 1}}, "known_errors": ["Against 9 binding energies of H, O and small molecules on Ru, Rh and Ir, derived from measurements, the mean absolute error was 0.33 eV (29% of the mean size) in rev-vdW-DF2, 0.49 (43%) in r²SCAN+rVV10, 0.33 (29%) in optB88-vdW and 0.29 (25%) in RPBE. In rev-vdW-DF2, all of them were too strong. RPBE's error is mostly that of NH₃ and two alkanes, which it binds too weakly or not at all. In rev-vdW-DF2, 7 differences between them of over 0.2 eV (0.61 on average) were 25% off, and 100% had the right sign. So rev-vdW-DF2 missed our pass mark (0.2 eV and 25%, with differences under 50% off and 85% right in sign). Trends between faces are barely tested. No measured case had a halogen, a precursor or a large ligand, or was on Mo or a compound.", "That check is of clean faces. Among spectators only two values were checked, water's binding among O on Ru and CO's barrier to burning among O on Rh (with 0.44 of a layer, against the measured 0.5), and the mean absolute error was 0.18 eV (20% of the mean size) in rev-vdW-DF2, 0.33 (37%) in r²SCAN+rVV10, 0.18 (21%) in optB88-vdW and 0.27 (30%) in RPBE. These are too few for a pass.", "A lower arrangement may exist. A fragment that is no step's reactant has seldom had such a start.", "Of 161 random states and tops on covered faces, a search twice as long from another seed found one lower by over 0.1 eV for 29 (18%), by 1.12 eV at most, and only a higher one for 25. It found one for 1 of the 2 that had none.", "In 14 random cases with no spin in the narrower cells, VASP's r²SCAN+rVV10 gave the saddles' heights over their two ends within 0.008 eV of this program's on average (1.0% of their mean size), and 0.04 eV at worst."], "search": "The learned potential PET-MAD relaxed 72 starts, and then 48 changes to the lowest. Another learned potential relaxed the lowest again. DFT relaxed 5 of the proposed structures.", "reaction": "CH3CH2I(g) → CH3CH2I*", "its_energy_eV": {"covered": {"rev-vdW-DF2": -0.84, "r²SCAN+rVV10": -1.03, "optB88-vdW": -0.91, "RPBE": 0.45, "range": "1.48 eV, 183% of their mean size (0.19 eV without RPBE)", "signs": "differ, but only by RPBE's"}, "clean": {"rev-vdW-DF2": -1.43, "r²SCAN+rVV10": -1.64, "optB88-vdW": -1.4, "RPBE": -0.44}}, "rise_from_the_clean_face_eV": {"rev-vdW-DF2": 0.59, "r²SCAN+rVV10": 0.61, "optB88-vdW": 0.49, "RPBE": 0.89, "range": "0.40 eV, 62% of their mean size (0.12 eV without RPBE)", "signs": "agree"}, "in_rev-vdW-DF2": {"bonded": "I to 3 Ru", "bonded_on_the_clean_face": "I to 3 Ru", "bonds_to_the_slab_Å": {"I8–Ru(s)": [2.77, 2.78, 3.19]}, "own_bonds_Å": {"C1–H2": 1.1, "C1–H3": 1.1, "C1–H4": 1.1, "C1–C5": 1.51, "C5–H6": 1.1, "C5–H7": 1.09, "C5–I8": 2.35}, "bader_charge_e": 0.01, "bader_charges_e": {"C1": 0.04, "H2": 0.0, "H3": 0.0, "H4": 0.01, "C5": -0.13, "H6": 0.02, "H7": 0.02, "I8": 0.05}, "work_function_eV": {"the_layer_alone": 3.69, "with_it": 3.35}, "wavenumbers_cm-1": "58 69 77 88 94 131 197 209 321 660 865 905 1011 1083 1190 1355 1405 1433 1436 2914 2972 3001 3006 3078", "to_the_nearest_spectators_Å": ["I8–H(l) 2.79", "I8–H(l) 3.03", "I8–H(l) 3.17"], "structure_Å": "C1 0.00 0.00 5.33; H2 0.80 -0.72 5.56; H3 0.48 0.95 5.04; H4 -0.55 0.19 6.27; C5 -0.93 -0.52 4.27; H6 -1.36 -1.50 4.47; H7 -1.70 0.19 3.94; I8 0.36 -0.97 2.35; Ru(s) -0.55 -2.01 -0.04; Ru(s) 2.20 -2.03 -0.02; Ru(s) 0.83 0.37 -0.04; H(l) 2.70 -2.41 1.92; H(l) -1.89 1.03 1.91; H(l) -2.59 -2.11 2.55"}, "run_times": ["a search for a fragment's layers with the learned potential PET-MAD (141 atoms): 2,943 s on 16 vCPUs (AMD EPYC).", "anneals by molecular dynamics, and relaxations with a learned potential, and not DFT (99 atoms): 108 s on one shared H100.", "relaxations with a learned potential, and not DFT, 2 runs (99 to 107 atoms): 2 s each on one shared H100.", "rev-vdW-DF2 relaxation of a slab in our DFT code, 10 runs (99 to 107 atoms): 84 to 377 s each on 16 vCPUs (AMD EPYC, Intel Xeon).", "rev-vdW-DF2 single point on a slab in our DFT code, with a search for lower electronic states, 3 runs (99 to 107 atoms): 53 to 517 s each on 16 vCPUs (AMD EPYC, Intel Xeon).", "a search for a fragment's poses with the learned potential PET-MAD (72 atoms): 176 s on 16 vCPUs (AMD EPYC).", "a search for a fragment's poses among spectators with the learned potential PET-MAD (107 atoms): 464 s on 16 vCPUs (AMD EPYC).", "r²SCAN+rVV10 single point on a slab in our DFT code, with a search for lower electronic states, 2 runs (99 to 107 atoms): 129 to 555 s each on 16 vCPUs (AMD EPYC, Intel Xeon).", "optB88-vdW single point on a slab in our DFT code, with a search for lower electronic states, 2 runs (99 to 107 atoms): 46 to 65 s each on 16 vCPUs (AMD EPYC).", "RPBE single point on a slab in our DFT code, with a search for lower electronic states, 2 runs (99 to 107 atoms): 39 to 83 s each on 16 vCPUs (AMD EPYC, Intel Xeon).", "rev-vdW-DF2 force constants of an adsorbate by finite differences in our DFT code, 2 runs (107 atoms): 478 to 1,461 s each on 16 vCPUs (AMD EPYC, Intel Xeon)."]}